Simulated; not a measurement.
{"formula": "Ca6Al2Bi", "space_group": "Immm", "property": "optical response and colour of a metal", "method": {"name": "r²SCAN", "program": "dft", "known_error": "In our tests on 21 metals, its reflectance near 633 nm missed the measured one by 4 percentage points in the median, but by 19 to 28 in copper, TiN and AuAl₂, and in an earlier test by 38 in VN."}, "notes": ["The spectrum is that of independent particles, without local fields or spin–orbit coupling. The free electrons' damping isn't calculated, but taken as 0.1 eV. The transitions between bands are smeared by 0.1 eV, and their lifetimes, which would smooth peaks and dips, are left out.", "A reflectance is a flat surface's at normal incidence, and the colour is that of its mirror reflection in daylight. They and ε are means over polarisations. The film is free-standing and has that mean ε, and the sunlight is AM1.5G. The sphere is far smaller than the wavelength, and a value for a range is a mean over photon energy. The dip is the lowest clear local minimum from 390 to 750 nm, and its place is only rough.", "The lowest plasmon is taken as the first energy at which ε₁ rises through zero with an ε₂ under 2, or under 5 if that zero is sharp. The strongest peak of energy loss can lie far higher. Over 8 eV ε₁ often grazes zero, so the plasmon can be many eV wide, and another zero could have counted. Its energy hasn't been tested against measurement."], "caution": "The crystal's structure or ground state is in some doubt; see the notes after the results.", "values": {"unscreened_plasma_energy_of_free_electrons_eV": 1.92, "least_unscreened_plasma_energy_over_polarisations_eV": 1.47, "polarisation_of_plasmon_and_onset": "along b", "lowest_plasmon_eV": 10.67, "interband_onset_eV": null, "reflectance_percent": {"450 nm": 54, "550 nm": 51, "633 nm": 48, "650 nm": 49}, "permittivity_at_633_nm": {"ε1": -0.79, "ε2": 13}, "dip_in_reflectance": {"wavelength_nm": 610, "reflectance_percent": 48}, "interband_ε2": {"0.5 eV": 53, "0.75 eV": 27, "1 eV": 21, "1.25 eV": 22, "1.5 eV": 18, "2 eV": 13, "3 eV": 6.4, "5 eV": 4.7}, "plasmonic_quality_−ε1/ε2_at_633_nm": 0.06, "colour_CIELAB": {"L*": 76, "a*": -1, "b*": -3, "C*": 3}, "sunlight_absorbed_by_an_opaque_piece_percent": 46, "daylight_through_a_10_nm_film_percent": 34, "width_of_hyperbolic_range_eV": 0.0, "absorption_of_a_small_sphere_in_water_um2_per_um3": {"400 to 700 nm": 27, "700 to 1350 nm": 7.6}, "mean_interband_ε2_from_800_to_2500_nm": 25}, "structure": {"cell": {"a": 10.124, "b": 10.228, "c": 11.329}, "sites": [["Ca", "8l", 0, 0.2895, 0.2413], ["Ca", "8m", 0.2031, 0, 0.1737], ["Ca", "8n", 0.2713, 0.3152, 0], ["Al", "4g", 0, 0.1364, 0], ["Al", "4i", 0, 0, 0.3868], ["Bi", "2b", 0, 0.5, 0.5], ["Bi", "2d", 0.5, 0, 0.5]], "relaxed_in": "r²SCAN", "starting_structure": "a calculated one from the Alexandria database"}, "ground_state": {"method": "r²SCAN", "program": "dft", "energy_above_hull_meV_per_atom": 77, "magnetic_order": "none", "kind_of_order_is_decided_in_this_method": false}, "notes_on_the_results": {"notes": ["The free electrons' plasma energy is 1.92 eV (1.5 along a, 2.4 along b and 1.8 along c). The plasmon is given for light polarised along b, where the crystal conducts best. That polarisation's ε₁ first rises through zero at 1.35 eV, but with an ε₂ of 15 that is too damped to count as a plasmon. The lowest zero that is sharp, or has little loss, is the plasmon at 10.67 eV.", "For light polarised along b, the ε₂ of the transitions between bands is already over 1 at 0.3 eV, the lowest energy that is looked at, so no onset is given. A clear window, in which it stays under 1 just above the plasmon, is looked for only where the plasmon lies under 5 eV.", "At 633 nm, by axis, ε is 2.0 + 13i along a, −1.1 + 16i along b and −3.2 + 9.0i along c. Depending on the polarisation, it reflects 44% along a, 52% along b and 50% along c, a contrast of 8 points.", "The absorption of a small sphere of it in water has no strong, clear peak between 0.5 and 5 eV, but rises to 81 μm² per μm³ by 5 eV. The sphere's plasmon needs ε₁ near −3.5 and a small ε₂.", "From 0.3 eV, the lowest energy that is looked at, to 1.58 eV, ε₁ is negative for one polarisation and positive for another, and that is the widest of several such stretches. But to count as hyperbolic it has to be larger in size than ε₂ in both, and no such range is 0.05 eV wide. Within that stretch it comes nearest at 0.84 eV, where ε is 10 + 23i along a, −16 + 23i along b and −6.3 + 25i along c.", "The remaining notes are on the crystal's structure and ground state.", "The magnetic order is undecided, since the lowest states are too close to rank with confidence."]}, "run_times": {"this_property": ["r²SCAN single point with independent-particle optics (18 atoms, 108 k-points, 299 bands, k·p interpolation between the k-points): 81 s on 16 vCPUs (AMD EPYC)."]}}